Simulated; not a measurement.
{"formula": "Cu3(C5H7P2O7N2)2·2H2O", "space_group": "P-1", "property": "a calculation that gave no result", "of": {"calculation": "magnetocrystalline anisotropy", "settings": {"functional": "r2SCAN", "self-consistent": false}}, "method": {"name": "magnetocrystalline anisotropy, for the crystal as relaxed in r²SCAN+rVV10", "program": "dft"}, "notes": ["The remaining notes are on the crystal's structure and ground state.", "r²SCAN binds monovalent Cu in oxides too weakly against divalent Cu and the metal, by about 0.1 eV for each Cu atom in our test against measurement. So it makes Cu₂O unstable against CuO and Cu, though the real one is stable.", "Without a U, the gap in r²SCAN+rVV10 of a compound with moments on an open d shell can be several times too narrow.", "r²SCAN+rVV10 can choose the wrong magnetic order, or give one to a crystal that really has none."], "caution": "The crystal's structure or ground state is in some doubt; see the notes after the results.", "structure": {"cell": {"a": 7.274, "b": 8.136, "c": 9.509, "alpha": 105.23, "beta": 107.3, "gamma": 100.9}, "sites": [["N", "2i", 0.143, 0.4171, 0.9035], ["N", "2i", 0.2704, 0.6326, 0.8377], ["H", "2i", -0.0199, 0.0033, 0.6933], ["H", "2i", 0.0438, 0.5655, 0.6126], ["H", "2i", 0.1119, 0.724, 0.3116], ["H", "2i", 0.1266, 0.3387, 0.971], ["H", "2i", 0.2138, 0.0575, 0.7314], ["H", "2i", 0.3081, 0.5825, 0.5223], ["H", "2i", 0.3108, 0.8918, 0.8476], ["H", "2i", 0.4085, 0.6232, 0.0679], ["H", "2i", 0.4755, 0.1539, 0.0379], ["Cu", "1a", 0, 0, 0], ["Cu", "2i", 0.4188, 0.2455, 0.5675], ["C", "2i", 0.0192, 0.3891, 0.7537], ["C", "2i", 0.0981, 0.5267, 0.7129], ["C", "2i", 0.2932, 0.5649, 0.9527], ["C", "2i", 0.4006, 0.7989, 0.8493], ["C", "2i", 0.4841, 0.7833, 0.718], ["P", "2i", 0.3357, 0.3491, 0.2735], ["P", "2i", 0.3786, 0.9907, 0.2633], ["O", "2i", 0.1111, 0.032, 0.7751], ["O", "2i", 0.1539, 0.2487, 0.1225], ["O", "2i", 0.2137, 0.9098, 0.1015], ["O", "2i", 0.2933, 0.3667, 0.4254], ["O", "2i", 0.2953, 0.0212, 0.3959], ["O", "2i", 0.3286, 0.7122, 0.5655], ["O", "2i", 0.4345, 0.5296, 0.2682], ["O", "2i", 0.4723, 0.1198, 0.7179]], "relaxed_in": "r²SCAN+rVV10", "starting_structure": "a measured one from the Crystallography Open Database"}, "ground_state": {"method": "r²SCAN+rVV10", "program": "dft", "energy_above_hull_meV_per_atom": 209, "magnetic_order": "ferrimagnetic", "kind_of_order_is_decided_in_this_method": false}, "notes_on_the_results": {"notes": ["The anisotropy is not settled, since second variation couldn't be solved, and self-consistent runs alone aren't made for an order of so low a symmetry. The finest k-mesh has 36 points, with a smearing of 0.05 eV.", "The remaining notes are on the crystal's structure and ground state.", "The magnetic order is undecided, since the lowest states are too close to rank with confidence."]}, "run_times": {"this_calculation": ["r²SCAN single point with force-theorem magnetic anisotropy, stopped by an error (55 atoms, 36 k-points, spin-polarised): 2.0 min on 16 vCPUs (AMD EPYC).", "r²SCAN single point (55 atoms, 36 k-points, spin-polarised): 52 s on 16 vCPUs (AMD EPYC).", "pymatgen, Ewald sums of magnetic dipoles: 1 s on 4 vCPUs (Intel Xeon).", "Together these used 46 vCPU-minutes."]}}